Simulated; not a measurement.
{"formula": "MnIr7", "space_group": "Fm-3m", "property": "Bader charges", "method": {"name": "r²SCAN, with Bader's analysis of the density", "program": "our DFT code", "known_error": "In our tests on over 100 crystals, our DFT code's and VASP's mean charges of an element differed by 0.01 e in the median, and by about 0.3 e at most, in perchlorates, where our DFT code's match a calculation with all the electrons."}, "notes": ["Sites are numbered by element in the order of the structure's list, and are given only where an element's atoms differ by 0.05 e or more.", "A Bader charge is not an oxidation state: in a salt it's usually smaller, and in an alloy it also counts how the atoms share the space.", "Our own script averages the atoms' charges, and gives any maximum of the density on a bond between two like atoms of a non-metal or metalloid to those atoms.", "Electrons between the atoms, as in an electride, count as an atom's unless the density has a maximum there.", "The values leave out spin–orbit coupling.", "The remaining notes are on the crystal's structure and ground state.", "r²SCAN can give a metal moments that are too large, or that the real one lacks, and can choose the wrong order."], "structure": {"cell": {"a": 7.671}, "sites": [["Mn", "4a", 0, 0, 0], ["Ir", "4b", 0.5, 0.5, 0.5], ["Ir", "24d", 0, 0.25, 0.25]], "relaxed_in": "r²SCAN", "starting_structure": "a calculated one from the Alexandria database"}, "values": {"mean_charges_e": {"Mn": 1.06, "Ir": -0.15}, "charges_of_unlike_sites_e": {"Ir1": -0.02, "Ir2": -0.17}, "mean_basin_volumes_Å3": {"Mn": 8.9, "Ir": 14.8}}, "ground_state": {"method": "r²SCAN", "program": "our DFT code", "energy_above_hull_meV_per_atom": 0, "magnetic_order": "antiferromagnetic"}, "run_times": {"this_property": ["Our DFT code, r²SCAN single point with Bader charges (16 atoms, 392 k-points, spin-polarised): 31 s on 16 vCPUs (AMD EPYC)."]}}